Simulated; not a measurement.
{"formula": "Cs2HfI6", "space_group": "Fm-3m", "property": "effective masses", "method": {"name": "r²SCAN+rVV10 without spin–orbit coupling or phonons, as the bare bands' conductivity masses, averaged over each edge's carriers at 300 K", "program": "The DFT code and BoltzTraP2 26.3.1", "known_error": "In our tests against HSE06 with spin–orbit coupling, r²SCAN's mean masses were 8% off for the electrons of 12 semiconductors and 13% off for the holes of nine, which were mostly too light."}, "notes": ["The distance to the next band is the least at one k-point, among the states within 0.1 eV of the edge.", "Spin–orbit coupling on its heavy atoms can change the masses markedly.", "Spin–orbit coupling splits a degenerate valence top, and in our tests on nine cubic crystals made the holes' density-of-states mass 1.8 times lighter.", "The remaining notes are on the crystal's structure and ground state.", "The gap of a halide in r²SCAN+rVV10 is typically 25 to 35% too narrow, by our tests.", "With spin–orbit coupling a gap in r²SCAN+rVV10 is usually too narrow, so it needn't be nearer the real one than the gap without."], "caution": "Some of these results are doubtful; see the notes after them.", "values": {"electron_mass_mₑ": 1.2, "electron_density_of_states_mass_mₑ": 5.0, "effective_density_of_conduction_states_at_300_K_per_cm3": 2.8e+20, "conduction_bottom_at": "X", "distance_to_the_next_conduction_band_eV": 0.0, "hole_mass_mₑ": 1.1, "hole_density_of_states_mass_mₑ": 4.4, "effective_density_of_valence_states_at_300_K_per_cm3": 2.3e+20, "valence_top_at": "Γ", "distance_to_the_next_valence_band_eV": 0.0}, "structure": {"cell": {"a": 11.579}, "sites": [["Cs", "8c", 0.25, 0.25, 0.25], ["Hf", "4a", 0, 0, 0], ["I", "24e", 0.2456, 0, 0]], "relaxed_in": "r²SCAN+rVV10", "starting_structure": "a measured one from the Crystallography Open Database"}, "ground_state": {"method": "r²SCAN+rVV10", "program": "dft", "energy_above_hull_meV_per_atom": 0, "magnetic_order": "none"}, "notes_on_the_results": {"notes": ["Three bands meet at the valence top.", "With spin–orbit coupling the conduction bottom is at Γ, so the electrons' masses may differ from these."]}, "run_times": {"this_property": ["r²SCAN+rVV10 single point with band energies, 3 runs (9 atoms, 3×3×3 k-mesh): from 9 s (bands at 1 k-point) to 19 s (bands at 39 k-points) on 4 vCPUs (AMD EPYC), summing to 38 s.", "r²SCAN+rVV10 single point with band energies, 4 runs (9 atoms, 3×3×3 k-mesh): from 11 s (bands at 61 k-points) to 25 s (bands at 320 k-points) on 16 vCPUs (AMD EPYC), summing to 71 s.", "BoltzTraP2, band interpolation and Boltzmann transport (9 atoms, 9 bands, 246 irreducible k-points): 9 s on 4 vCPUs (AMD EPYC).", "Together these used 22 vCPU-minutes."]}}